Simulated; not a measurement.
{"formula": "Cs3Sr2PaS6", "space_group": "C2/m", "property": "effective masses", "method": {"name": "r²SCAN+rVV10 without spin–orbit coupling or phonons, as the bare bands' conductivity masses, averaged over each edge's carriers at 300 K", "program": "The DFT code and BoltzTraP2 26.3.1"}, "notes": ["A carrier's mass is the harmonic mean over directions.", "The distance to the next band is the least at one k-point, among the states within 0.1 eV of the edge.", "A density-of-states mass gives the effective density of states at 300 K, and can lie under the conductivity mass where a band isn't parabolic.", "Values are capped at 50 mₑ. A heavier mass is only rough, and the interpolation's noise can make it far too light.", "In reality an actinide's 5f bands are much changed by spin–orbit coupling and by correlation, which are left out, so the figures for any edge that is made of them are only a rough guide.", "Coordinates of k are in the reciprocal axes of the conventional cell.", "The remaining notes are on the crystal's structure and ground state.", "Few compounds of Pa have been made, so a missing competing phase is likelier than usual.", "The gap in r²SCAN+rVV10 is typically 20 to 30% too narrow, by our tests.", "With spin–orbit coupling a gap in r²SCAN+rVV10 is usually too narrow, so it needn't be nearer the real one than the gap without."], "caution": "Some of these results are doubtful; see the notes after them.", "values": {"electron_mass_mₑ": "over 50", "electron_masses_by_direction_mₑ": {"along b": "over 50", "at 3° from the normal to the bc plane": "over 50", "at 3° from c": "over 50"}, "electron_density_of_states_mass_mₑ": 20, "effective_density_of_conduction_states_at_300_K_per_cm3": 2.2e+21, "conduction_bottom_at": "near k = (0.09, 1, 0.35)", "distance_to_the_next_conduction_band_eV": 0.16, "hole_mass_mₑ": 2.9, "hole_masses_by_direction_mₑ": {"at 3° from a": 2.4, "along b": 2.8, "at 3° from the normal to the ab plane": 4.1}, "hole_density_of_states_mass_mₑ": 5.8, "effective_density_of_valence_states_at_300_K_per_cm3": 3.5e+20, "valence_top_at": "near k = (0.09, 1, 0.35)", "distance_to_the_next_valence_band_eV": 0.03}, "structure": {"cell": {"a": 7.394, "b": 12.775, "c": 8.352, "beta": 107}, "sites": [["Cs", "2a", 0, 0, 0], ["Cs", "4g", 0, 0.3244, 0], ["Sr", "4h", 0, 0.1658, 0.5], ["Pa", "2d", 0, 0.5, 0.5], ["S", "4i", 0.2648, 0, 0.6915], ["S", "8j", 0.2124, 0.3498, 0.6869]], "relaxed_in": "r²SCAN+rVV10", "starting_structure": "a calculated one from the Alexandria database"}, "ground_state": {"method": "r²SCAN+rVV10", "program": "dft", "energy_above_hull_meV_per_atom": 0, "magnetic_order": "none"}, "notes_on_the_results": {"notes": ["Electrons, whose edge lies at a point near k = (0.09, 1, 0.35): 52 mₑ along b, 54 at 3° from the normal to the bc plane and 160 at 3° from c, with a harmonic mean of 68. Their density-of-states mass, with all bands and valleys, is 19.9 mₑ. At the edge's own wavevector, the next band lies 0.29 eV higher. Among the states within 0.1 eV of the edge, that vertical distance falls to about 0.16 eV.", "HSE06 puts the conduction bottom at zone-boundary point k = (0, 1, 0.5), so the electrons' masses may differ from these.", "HSE06 puts the valence top at zone-boundary point k = (0, 1, 0.5), so the holes' masses may differ from these."], "on_the_method": {"known_error": "We have no test on bands as narrow as its electrons', whose masses depend strongly on the functional, and whose real carriers often hop as small polarons."}}, "run_times": {"this_property": ["r²SCAN+rVV10 single point with band energies, 5 runs (12 atoms, 3×3×3 k-mesh): from 11 s (bands at 144 k-points) to 28 s (bands at 320 k-points) on 16 vCPUs (Intel Xeon), summing to 89 s.", "r²SCAN+rVV10 single point with band energies (12 atoms, 3×3×3 k-mesh, bands at 1 k-point): 11 s on 4 vCPUs (Intel Xeon).", "BoltzTraP2, band interpolation and Boltzmann transport (12 atoms, 11 bands, 442 irreducible k-points): 6 s on 4 vCPUs (AMD EPYC).", "Together these used 25 vCPU-minutes."]}}